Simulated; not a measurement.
{"conductor": "NiSi (MnP type)", "space_group": "Pnma (62)", "shape": "a free-standing (100) film with both faces ending in Si that, as cut, lies 0.87 Å above the next layer, of Ni", "atoms_in_the_bare_cut's_repeat": "Ni6Si6", "cover_on_the_upper_face": "N", "nominal_thickness_nm_at_r²SCAN's_lattice": 0.77, "series": ["The (100) films of NiSi (MnP type) with both faces ending in Si that, as cut, lies 0.87 Å above the next layer, of Ni, with N on the upper face", "Covers on the 0.77 nm (100) film of NiSi (MnP type) with both faces ending in Si that, as cut, lies 0.87 Å above the next layer, of Ni"], "about": "The ballistic conductance counts the channels that are open along the current, with the atoms at rest. It's the most that this perfect periodic structure could pass, with ideal contacts, and isn't a resistivity: a real line conducts far less once it's longer than a mean free path, and roughness can scatter its surface's states most.", "method": "Plane-wave PAW DFT in VASP, in r²SCAN, PBEsol and RPBE, at 450 eV, with the datasets N, Si and Ni, about 13 Å of vacuum and no dipole correction. The structure is r²SCAN's, and in PBEsol and RPBE it's scaled evenly to that method's own bulk volume, without being relaxed again. The self-consistent run, which gives the work function, has a Gaussian smearing of 0.06 eV, and k-points that span 60 Å or more. In its fixed potential we took the bands and their slopes at 942 k-points in r²SCAN, on a mesh that is 3 times as fine near the Fermi level. Our own script then continued each level linearly across its cell of that mesh, found the chemical potential at 300 K, and averaged the number of open channels over the electrons' energies. The bulk's values are calculated likewise, along the same direction. The nominal thickness is that of a layer that holds the conductor's atoms at the bulk's mean volume for an atom. The adsorption energy is over the bare film and half of a molecule of N2, at 0 K and with no zero-point energy, so a negative one binds. 1 fΩ m² is 10⁻¹⁵ Ω m², and one quantum is 77.5 µS.", "structure_found_by": "It's a flat cut through the crystal. It keeps r²SCAN's bulk lattice along its plane, in the shortest repeat. PBEsol relaxed all its atoms, both as cut and from a shaken start with no symmetry. The shaken one ended no lower, to within 5 meV, so r²SCAN then relaxed the other. Longer repeats and other packings weren't searched, so it needn't be the lowest form, and a real film might reconstruct or break up. One N atom in each repeat was then set on the upper face at 6 places in turn, and the whole film was shaken and relaxed in PBEsol. Those ended up to 0.95 eV apart, and r²SCAN relaxed the lowest, in any symmetry that it nearly had and that cost it no energy. It did the same for the next that was over 0.02 eV higher, and this is the lower of the two. Other coverages, other orders and starts beneath the face weren't tried. The cover has one atom in each repeat of the bare film, or 5.4 per nm². It's perfectly ordered, so it changes the bands but scatters nothing. Its atoms lie 3.3 Å apart, in rows that are 5.6 Å apart and run at 0° to [010] and 90° to [001]. r²SCAN's relaxation has 0.1 eV of smearing, and k-points that span 40 Å or more. With those it also tried a start with parallel moments and one with mixed signs. No moment of 0.1 μB stayed that lowers the cell by 3 meV, so the final runs start with no spin.", "tests": "Our sums gave free electrons' exact conductance within 1% in one, two and three dimensions, but they can miscount at a node or a small gap, usually upwards, unless the mesh there is very fine. Several metals' bulk conductances are within about 1% of those that a second code, our DFT code, gave by another method, and CoSi's and CuAl2's within 3%. A finer mesh moved most tested bulks' by at most about 1%. In seven films, of Cu, Ru, Mo, NiAl, MoP, CoSi and NbAs, a cutoff of 600 eV, 5 Å more vacuum, denser k-points or a finer mesh for the bands moved r²SCAN's conductance by at most 1.1%, its excess energy by 0.4% and its work function by 0.03 eV (0.7%). ", "lab_check": "The conductance hasn't been checked against measurements. The work functions missed our check, on 24 clean faces of ten elements, in films of 1.5 nm or more, against Derry, Kern and Worth's recommended values (as arXiv:1902.07811 quotes them). On average r²SCAN's were 0.28 eV (5.9%) off, PBEsol's 0.20 eV (4.2%) and RPBE's 0.41 eV (8.7%), mostly too low, where our mark was 5%. Their changes between faces were 38 to 43% off, against a mark of 35%, though about 89% had the right sign.", "doubts": ["Some of these results are doubtful; see the notes after them."], "results": {"r²SCAN": {"ballistic_conductance_along": {"[010]": {"in_quanta_of_2e2_over_h_per_nm_of_width": 5.98, "per_area_of_the_cross_section_per_fOhm_m2": 0.604, "the_bulk's_per_fOhm_m2": 0.566, "over_the_bulk's": 1.07, "over_the_bare_film's": 0.93, "quanta_with_the_chemical_potential_shifted_by_eV": {"-0.2": 5.48, "-0.1": 5.4, "+0.1": 7.25, "+0.2": 7.15}, "conductivity_over_the_bulk's_if_all_states_had_one_lifetime": 0.781}, "[001]": {"in_quanta_of_2e2_over_h_per_nm_of_width": 2.28, "per_area_of_the_cross_section_per_fOhm_m2": 0.23, "the_bulk's_per_fOhm_m2": 0.502, "over_the_bulk's": 0.458, "over_the_bare_film's": 0.577, "quanta_with_the_chemical_potential_shifted_by_eV": {"-0.2": 2.06, "-0.1": 2.03, "+0.1": 2.97, "+0.2": 3.54}, "conductivity_over_the_bulk's_if_all_states_had_one_lifetime": 0.23}}, "density_of_states_at_the_chemical_potential_per_eV_and_atom_of_the_conductor": 0.326, "the_bulk's_density_of_states": 0.248, "mean_of_the_two_faces'_work_functions_eV": 4.95, "adsorption_energy_eV_per_atom": -0.34}, "PBEsol": {"lengths_scaled_by": 0.9976, "ballistic_conductance_along": {"[010]": {"in_quanta_of_2e2_over_h_per_nm_of_width": 6.08, "per_area_of_the_cross_section_per_fOhm_m2": 0.616, "the_bulk's_per_fOhm_m2": 0.577, "over_the_bulk's": 1.07, "over_the_bare_film's": 0.935, "quanta_with_the_chemical_potential_shifted_by_eV": {"-0.2": 5.7, "-0.1": 5.42, "+0.1": 7.41, "+0.2": 7.05}, "conductivity_over_the_bulk's_if_all_states_had_one_lifetime": 0.752}, "[001]": {"in_quanta_of_2e2_over_h_per_nm_of_width": 2.42, "per_area_of_the_cross_section_per_fOhm_m2": 0.245, "the_bulk's_per_fOhm_m2": 0.511, "over_the_bulk's": 0.48, "over_the_bare_film's": 0.602, "quanta_with_the_chemical_potential_shifted_by_eV": {"-0.2": 2.29, "-0.1": 2.09, "+0.1": 3.13, "+0.2": 3.72}, "conductivity_over_the_bulk's_if_all_states_had_one_lifetime": 0.234}}, "density_of_states_at_the_chemical_potential_per_eV_and_atom_of_the_conductor": 0.375, "the_bulk's_density_of_states": 0.258, "mean_of_the_two_faces'_work_functions_eV": 4.93, "adsorption_energy_eV_per_atom": -0.29}, "RPBE": {"lengths_scaled_by": 1.0158, "ballistic_conductance_along": {"[010]": {"in_quanta_of_2e2_over_h_per_nm_of_width": 5.79, "per_area_of_the_cross_section_per_fOhm_m2": 0.576, "the_bulk's_per_fOhm_m2": 0.563, "over_the_bulk's": 1.02, "over_the_bare_film's": 0.916, "quanta_with_the_chemical_potential_shifted_by_eV": {"-0.2": 5.69, "-0.1": 5.32, "+0.1": 6.99, "+0.2": 6.73}, "conductivity_over_the_bulk's_if_all_states_had_one_lifetime": 0.719}, "[001]": {"in_quanta_of_2e2_over_h_per_nm_of_width": 2.48, "per_area_of_the_cross_section_per_fOhm_m2": 0.247, "the_bulk's_per_fOhm_m2": 0.49, "over_the_bulk's": 0.504, "over_the_bare_film's": 0.654, "quanta_with_the_chemical_potential_shifted_by_eV": {"-0.2": 2.34, "-0.1": 2.09, "+0.1": 3.22, "+0.2": 3.66}, "conductivity_over_the_bulk's_if_all_states_had_one_lifetime": 0.239}}, "density_of_states_at_the_chemical_potential_per_eV_and_atom_of_the_conductor": 0.374, "the_bulk's_density_of_states": 0.276, "mean_of_the_two_faces'_work_functions_eV": 4.81, "adsorption_energy_eV_per_atom": 0.16}}, "agreement_on_the_conductance_per_area": {"[010]": {"range_across_methods_as_percent_of_their_mean": 7, "it_is": "within 3% of the bulk's in at least one method"}, "[001]": {"range_across_methods_as_percent_of_their_mean": 7, "it_is": "below the bulk's in every method"}}, "inside_the_film": {"about": "In r²SCAN. The shares of the conductance along [010] weigh each state by its projections on the atoms' spheres, which favour d orbitals.", "layers": 12, "spacings_of_the_top_layers_in_the_bulk_and_here_A": [[0.876, 1.289], [0.08, 0.267], [0.876, 0.822]], "the_cover": {"atoms_per_nm2": 5.4, "height_over_the_conductor's_highest_atom_A": 0.36, "bonds_within_1.25_times_its_shortest_A": {"Si": [1.79, 1.79], "Ni": [1.96]}, "percent_of_the_conductance": 4.4}, "percent_of_the_conductance_by_layer_from_the_top": [["Si", 1.6], ["Ni", 14.7], ["Ni", 10.7], ["Si", 2.5], ["Si", 2.6], ["Ni", 10.6], ["Ni", 10.4], ["Si", 3.2], ["Si", 3.4], ["Ni", 14.7], ["Ni", 16.6], ["Si", 4.7]]}, "structure_in_r²SCAN": {"repeat_A": [[3.3378, 0.0, 0.0], [0.0, 5.5713, 0.0]], "currents'_directions": {"[010]": [1.0, 0.0, 0.0], "[001]": [0.0, 1.0, 0.0]}, "atoms_A": [["Si", 2.756, 5.084, 7.5], ["Ni", 2.756, 1.724, 8.253], ["Ni", 1.087, 3.828, 8.391], ["Si", 1.087, 0.539, 9.096], ["Si", 2.756, 3.244, 9.934], ["Ni", 2.756, 1.092, 10.767], ["Ni", 1.087, 4.587, 10.847], ["Si", 1.087, 2.391, 11.825], ["Si", 2.756, 5.07, 12.405], ["Ni", 2.756, 1.649, 13.227], ["Ni", 1.087, 3.929, 13.494], ["Si", -0.582, -0.05, 14.783], ["N", 1.087, 4.989, 15.145]]}, "notes_on_the_results": {"doubts": ["An atom moved by 1.7 Å from the bare film, so this has partly rebuilt itself, and may no longer have the named faces or the crystal's packing."]}, "run_times": ["r²SCAN relaxation of a bulk crystal, in VASP, 2 runs (8 atoms): 88 to 351 s each on 16 vCPUs (AMD EPYC).", "r²SCAN bands of a bulk crystal, in VASP (8 atoms): 718 s on 32 vCPUs (AMD EPYC).", "PBEsol relaxation of a bulk crystal, in VASP, which ended unfinished (8 atoms): 273 s on 16 vCPUs (AMD EPYC).", "PBEsol relaxation of a bulk crystal, in VASP (8 atoms): 122 s on 16 vCPUs (AMD EPYC).", "PBEsol bands of a bulk crystal, in VASP (8 atoms): 364 s on 32 vCPUs (AMD EPYC).", "RPBE relaxation of a bulk crystal, in VASP, which ended unfinished (8 atoms): 314 s on 16 vCPUs (AMD EPYC).", "RPBE relaxation of a bulk crystal, in VASP (8 atoms): 87 s on 16 vCPUs (AMD EPYC).", "RPBE bands of a bulk crystal, in VASP (8 atoms): 421 s on 32 vCPUs (AMD EPYC).", "PBEsol relaxation of a film, in VASP, 10 runs (12 to 13 atoms): 60 to 1,905 s each on 16 vCPUs (AMD EPYC).", "r²SCAN relaxation of a film, in VASP, 3 runs (12 to 13 atoms): 531 to 782 s each on 16 vCPUs (AMD EPYC).", "r²SCAN single point of a film, in VASP, 7 runs (12 to 13 atoms): 459 to 827 s each on 16 vCPUs (AMD EPYC, Intel Xeon).", "r²SCAN bands of a film, in VASP, 2 runs (12 to 13 atoms): 5,730 to 6,913 s each on 16 vCPUs (AMD EPYC).", "r²SCAN single point of a bulk crystal, in VASP (8 atoms): 217 s on 16 vCPUs (Intel Xeon).", "PBEsol bands of a film, in VASP, 2 runs (12 to 13 atoms): 3,205 to 4,018 s each on 16 vCPUs (AMD EPYC).", "PBEsol single point of a bulk crystal, in VASP (8 atoms): 86 s on 16 vCPUs (Intel Xeon).", "RPBE bands of a film, in VASP, 2 runs (12 to 13 atoms): 2,053 to 2,367 s each on 16 vCPUs (AMD EPYC, Intel Xeon).", "RPBE single point of a bulk crystal, in VASP (8 atoms): 93 s on 16 vCPUs (Intel Xeon).", "PBEsol relaxation of a film, in VASP, which ended unfinished (13 atoms): 1,640 s on 16 vCPUs (Intel Xeon).", "r²SCAN relaxation of a molecule, in VASP, 2 runs (2 atoms): 21 to 35 s each on 16 vCPUs (AMD EPYC).", "r²SCAN single point of a molecule, in VASP (2 atoms): 20 s on 16 vCPUs (AMD EPYC).", "PBEsol single point of a film, in VASP (12 atoms): 178 s on 16 vCPUs (Intel Xeon).", "PBEsol relaxation of a molecule, in VASP, 2 runs (2 atoms): 8 to 25 s each on 16 vCPUs (AMD EPYC, Intel Xeon).", "PBEsol single point of a molecule, in VASP (2 atoms): 11 s on 16 vCPUs (AMD EPYC).", "RPBE single point of a film, in VASP (12 atoms): 347 s on 16 vCPUs (AMD EPYC).", "RPBE relaxation of a molecule, in VASP, 2 runs (2 atoms): 7 to 18 s each on 16 vCPUs (AMD EPYC, Intel Xeon).", "RPBE single point of a molecule, in VASP (2 atoms): 19 s on 16 vCPUs (AMD EPYC)."]}